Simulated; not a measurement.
{"material": "amorphous Y₀.₉La₀.₁O₁.₅ on 4H-SiC", "family": "amorphous insulators on GaN and silicon carbide", "design": {"channel": "4H-SiC", "host": "Y", "guest": "La", "share": 0.1, "nitrogen": 0}, "what": "one cell of amorphous Y₀.₉La₀.₁O₁.₅", "formula": "La4Y36O60", "method": "Quenched from the melt with the learned potential PET-MAD, which also gave the vibrations, and relaxed with its cell in r²SCAN (our DFT code). The gap with vibrations is from one snapshot, so its difference from the gap at rest is noisy. A gap is at Γ. It passes over one filled level for every 20 anions, and up to as many empty ones that are spread over fewer than ten atoms. The optical permittivity is from r²SCAN in VASP.", "check_against_measurements": {"summary": "Barriers for holes were compared with 18 photoemission values from three groups, mostly of simple oxides on GaN. A change of insulator within one group's values was 0.63 eV off, against 1.03 eV for predicting no change, but among the metal oxides alone it was hardly better than predicting no change. Barriers for electrons failed the same check (1.6 eV off, no better than no change), and oxynitrides, the interface's own dipole and the other properties are unchecked.", "properties": {"barrier for holes": {"bar": "missed, with an error in a change of 0.63 eV, where 0.5 was allowed and predicting no change gives 1.03", "least_change_taken_as_resolved": "0.65 eV"}}, "failed": {"barrier for electrons": "an error in a change of 1.63 eV, against a bar of 0.50 and 1.60 for predicting no change"}}, "known_limit": "Against 12 measured cases on GaN and SiC, ten of this method's conduction edges were within about 0.8 eV, as often high as low. MgO's was about 3 eV too low, and that of an oxide of Al and Ti 1.5 eV too high. So a change in the barrier for electrons between insulators was no better than predicting none.", "caveats": ["By our own rule, a cell is partly crystallised if its cations' strongest Bragg peak is over half a perfect crystal's. Glassy ones have 0.15 to 0.4 of it, and some lie between.", "The hybrid's gaps of these glasses can miss those of real films by about 2 eV either way. Silica's is 9.9 eV against a measured 8.9 (Afanas'ev and Stesmans, 2000), and MgO's barriers on GaN are 2.3 eV for holes and 0.1 for electrons, against a measured 1.2 and 2.8 (Supardan and colleagues, 2019)."], "quench_ps": 13.8, "partly_crystallised": false, "density_g_cm3": 4.849, "optical_permittivity_zz": 3.685, "gap_ev": {"r2scan": 3.504, "hse06": 4.479, "dielectric_dependent_pbe0": 5.397, "dielectric_dependent_pbe0_with_vibrations": 5.123}, "cations": {"La": {"anions_around": 6.25, "median_bond_angstrom": 2.433}, "Y": {"anions_around": 5.889, "median_bond_angstrom": 2.284}}, "largest_force_left_ev_angstrom": 0.026, "structure_from_learned_potential": {"lattice_angstrom": [[11.742, 0.0, 0.0], [0.0, 11.742, 0.0], [0.0, 0.0, 11.742]], "sites_fractional": [["Y", 0.7181, 0.4884, 0.5643], ["Y", 0.3927, 0.8474, 0.8723], ["O", 0.2079, 0.932, 0.8993], ["La", 0.0774, 0.088, 0.249], ["Y", 0.66, 0.6601, 0.8074], ["O", 0.4038, 0.172, 0.3714], ["Y", 0.3927, 0.2711, 0.1973], ["Y", 0.9991, 0.8036, 0.3275], ["O", 0.5507, 0.5818, 0.9495], ["O", 0.5519, 0.1645, 0.5924], ["Y", 0.5805, 0.7286, 0.0888], ["O", 0.8506, 0.3958, 0.6461], ["Y", 0.6943, 0.7484, 0.4574], ["Y", 0.9029, 0.3958, 0.82], ["O", 0.0208, 0.7297, 0.5064], ["O", 0.0365, 0.9093, 0.6868], ["O", 0.2047, 0.2629, 0.2201], ["Y", 0.0879, 0.8788, 0.0404], ["O", 0.7263, 0.05, 0.0294], ["O", 0.3081, 0.4948, 0.7993], ["Y", 0.8722, 0.5039, 0.2698], ["Y", 0.0786, 0.0494, 0.8023], ["Y", 0.9216, 0.7569, 0.6841], ["O", 0.5932, 0.833, 0.9148], ["O", 0.8879, 0.1358, 0.206], ["O", 0.5217, 0.3891, 0.1015], ["O", 0.4553, 0.7526, 0.7233], ["O", 0.8194, 0.8442, 0.3614], ["Y", 0.3312, 0.8445, 0.2127], ["O", 0.107, 0.1922, 0.4306], ["Y", 0.6941, 0.431, 0.0249], ["O", 0.4127, 0.412, 0.3246], ["La", 0.5892, 0.4969, 0.2786], ["O", 0.3202, 0.2899, 0.0145], ["La", 0.7743, 0.2386, 0.3393], ["Y", 0.9656, 0.2686, 0.5598], ["Y", 0.8889, 0.1479, 0.0228], ["Y", 0.2813, 0.0972, 0.9971], ["O", 0.7488, 0.963, 0.7145], ["Y", 0.154, 0.8577, 0.5591], ["O", 0.7643, 0.8163, 0.0722], ["O", 0.0386, 0.4329, 0.1822], ["Y", 0.8645, 0.6739, 0.0278], ["Y", 0.127, 0.5788, 0.5499], ["Y", 0.1287, 0.6016, 0.1682], ["Y", 0.6981, 0.0492, 0.5648], ["O", 0.9737, 0.9236, 0.1834], ["O", 0.0276, 0.2231, 0.7317], ["O", 0.3072, 0.9681, 0.6124], ["O", 0.7986, 0.5338, 0.9011], ["O", 0.5778, 0.8959, 0.1991], ["O", 0.7485, 0.3817, 0.2005], ["O", 0.3552, 0.4658, 0.5404], ["O", 0.1676, 0.771, 0.2171], ["O", 0.5881, 0.9089, 0.49], ["O", 0.4075, 0.8185, 0.0473], ["O", 0.593, 0.5167, 0.7008], ["Y", 0.2607, 0.0911, 0.4634], ["Y", 0.4552, 0.3097, 0.491], ["O", 0.9329, 0.3744, 0.393], ["O", 0.5115, 0.6631, 0.4857], ["Y", 0.1491, 0.5817, 0.8726], ["O", 0.4396, 0.0953, 0.1458], ["O", 0.0836, 0.163, 0.0225], ["O", 0.1733, 0.5497, 0.358], ["O", 0.8329, 0.7503, 0.8481], ["Y", 0.3582, 0.584, 0.3897], ["Y", 0.7818, 0.9504, 0.2108], ["O", 0.2157, 0.9846, 0.1368], ["O", 0.2395, 0.5208, 0.0386], ["O", 0.6274, 0.3738, 0.4408], ["O", 0.1124, 0.397, 0.5687], ["O", 0.3108, 0.2239, 0.5957], ["O", 0.056, 0.6283, 0.7198], ["O", 0.2441, 0.1605, 0.8147], ["O", 0.4495, 0.6626, 0.2366], ["O", 0.0816, 0.4134, 0.8773], ["O", 0.7182, 0.5899, 0.1295], ["Y", 0.772, 0.9192, 0.89], ["Y", 0.4317, 0.8268, 0.5436], ["O", 0.2745, 0.7016, 0.5438], ["O", 0.8332, 0.1574, 0.5094], ["O", 0.0605, 0.6929, 0.9979], ["O", 0.9528, 0.6585, 0.2096], ["Y", 0.5515, 0.996, 0.0414], ["O", 0.8166, 0.2998, 0.9486], ["Y", 0.1402, 0.3383, 0.0518], ["Y", 0.1954, 0.3192, 0.7218], ["Y", 0.4234, 0.5744, 0.6668], ["La", 0.4135, 0.1061, 0.7159], ["O", 0.7577, 0.6799, 0.6211], ["O", 0.4349, 0.027, 0.8986], ["O", 0.7448, 0.5777, 0.3917], ["O", 0.9515, 0.9881, 0.9281], ["Y", 0.1194, 0.366, 0.3537], ["O", 0.686, 0.0697, 0.3353], ["O", 0.3637, 0.9195, 0.3843], ["Y", 0.5147, 0.0193, 0.3291], ["Y", 0.4016, 0.4627, 0.9732], ["O", 0.1169, 0.9509, 0.4077]]}, "structure_after_r2scan": {"lattice_angstrom": [[11.68, 0.278, 0.16], [0.278, 11.815, 0.1], [0.16, 0.1, 11.713]], "sites_fractional": [["Y", 0.7133, 0.4876, 0.5649], ["Y", 0.3983, 0.8476, 0.8776], ["O", 0.2146, 0.9318, 0.902], ["La", 0.0715, 0.0923, 0.2481], ["Y", 0.665, 0.6584, 0.8086], ["O", 0.4066, 0.1722, 0.3719], ["Y", 0.3933, 0.2711, 0.1967], ["Y", 0.9989, 0.8044, 0.3265], ["O", 0.55, 0.5862, 0.9565], ["O", 0.5564, 0.1528, 0.5921], ["Y", 0.5842, 0.7297, 0.092], ["O", 0.8457, 0.3934, 0.648], ["Y", 0.6938, 0.7448, 0.4568], ["Y", 0.9041, 0.3957, 0.8179], ["O", 0.0189, 0.7366, 0.5059], ["O", 0.0398, 0.9126, 0.6864], ["O", 0.2051, 0.2627, 0.2209], ["Y", 0.09, 0.8784, 0.042], ["O", 0.7259, 0.0499, 0.0225], ["O", 0.3115, 0.5004, 0.8026], ["Y", 0.8694, 0.5058, 0.2663], ["Y", 0.0865, 0.045, 0.7982], ["Y", 0.9104, 0.774, 0.6762], ["O", 0.5997, 0.8307, 0.9109], ["O", 0.8778, 0.1351, 0.2028], ["O", 0.5222, 0.3881, 0.1027], ["O", 0.448, 0.7541, 0.7236], ["O", 0.817, 0.8479, 0.3665], ["Y", 0.3264, 0.8496, 0.2173], ["O", 0.1043, 0.1932, 0.4317], ["Y", 0.6945, 0.4345, 0.0263], ["O", 0.4088, 0.41, 0.3268], ["La", 0.5854, 0.496, 0.2807], ["O", 0.3235, 0.2897, 0.0131], ["La", 0.7708, 0.2395, 0.3437], ["Y", 0.9627, 0.2666, 0.5603], ["Y", 0.8869, 0.1471, 0.0191], ["Y", 0.2809, 0.0993, 0.9985], ["O", 0.7764, 0.9298, 0.6951], ["Y", 0.1514, 0.8585, 0.5531], ["O", 0.7713, 0.82, 0.0677], ["O", 0.0398, 0.4381, 0.1828], ["Y", 0.8691, 0.6729, 0.0254], ["Y", 0.1232, 0.5805, 0.5527], ["Y", 0.1298, 0.6022, 0.1697], ["Y", 0.7074, 0.0359, 0.5539], ["O", 0.9727, 0.9267, 0.1834], ["O", 0.0276, 0.2239, 0.7331], ["O", 0.2978, 0.9685, 0.61], ["O", 0.7995, 0.5351, 0.9014], ["O", 0.5876, 0.8962, 0.202], ["O", 0.7482, 0.384, 0.2025], ["O", 0.3541, 0.4665, 0.5469], ["O", 0.1682, 0.771, 0.211], ["O", 0.5836, 0.9043, 0.4931], ["O", 0.417, 0.8315, 0.0555], ["O", 0.5933, 0.5167, 0.709], ["Y", 0.2602, 0.0924, 0.4605], ["Y", 0.4528, 0.3067, 0.4914], ["O", 0.9282, 0.3718, 0.3918], ["O", 0.5107, 0.6577, 0.489], ["Y", 0.1471, 0.5831, 0.8693], ["O", 0.4381, 0.0935, 0.1476], ["O", 0.0808, 0.1685, 0.0288], ["O", 0.1709, 0.5503, 0.3592], ["O", 0.8381, 0.7465, 0.8479], ["Y", 0.3538, 0.5838, 0.3937], ["Y", 0.7818, 0.9528, 0.2094], ["O", 0.2128, 0.9866, 0.1375], ["O", 0.2382, 0.518, 0.0377], ["O", 0.6239, 0.3737, 0.4457], ["O", 0.1056, 0.3983, 0.5674], ["O", 0.3078, 0.2216, 0.5925], ["O", 0.0567, 0.6347, 0.719], ["O", 0.2437, 0.1607, 0.8162], ["O", 0.4503, 0.6645, 0.2405], ["O", 0.0821, 0.4153, 0.8752], ["O", 0.7228, 0.5917, 0.1303], ["Y", 0.7783, 0.9161, 0.8867], ["Y", 0.4277, 0.8238, 0.543], ["O", 0.2725, 0.701, 0.5397], ["O", 0.835, 0.1547, 0.5121], ["O", 0.0628, 0.6954, 0.9995], ["O", 0.9515, 0.6618, 0.2132], ["Y", 0.5525, 0.9945, 0.0407], ["O", 0.8151, 0.3019, 0.9468], ["Y", 0.1402, 0.341, 0.0514], ["Y", 0.191, 0.3181, 0.7211], ["Y", 0.4243, 0.5766, 0.6676], ["La", 0.4109, 0.0971, 0.7099], ["O", 0.7554, 0.6752, 0.6207], ["O", 0.438, 0.0264, 0.8974], ["O", 0.7398, 0.5757, 0.391], ["O", 0.9558, 0.9888, 0.9251], ["Y", 0.1179, 0.3679, 0.3561], ["O", 0.6857, 0.0685, 0.3455], ["O", 0.3633, 0.9221, 0.3851], ["Y", 0.5163, 0.016, 0.3314], ["Y", 0.4036, 0.4625, 0.9719], ["O", 0.1159, 0.9513, 0.3989]]}, "run_times": ["r²SCAN and HSE06 on the channel's crystal in our DFT code (8 atoms): 8 s on 16 vCPUs (Intel Xeon).", "melt, quench and vibrations of the glass with PET-MAD, 6 runs (100 atoms): 885 to 1,551 s each on 4 vCPUs (AMD EPYC, Intel Xeon).", "r²SCAN relaxation of the glass in our DFT code, 6 runs (100 atoms): 104 to 495 s each on 16 vCPUs (AMD EPYC, Intel Xeon).", "levels of the glass in our DFT code, once with HSE06 and twice with dielectric-dependent PBE0, 6 runs (100 atoms): 211 to 516 s each on 16 vCPUs (AMD EPYC, Intel Xeon).", "melt and quench of the insulator on the channel with PET-MAD, 10 runs (270 atoms): 835 to 1,070 s each on 16 vCPUs (AMD EPYC, Intel Xeon).", "r²SCAN relaxation of the stack in our DFT code, 10 runs (366 atoms): 202 to 827 s each on 16 vCPUs (Intel Xeon)."]}